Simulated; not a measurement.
{"material": "amorphous SiO₂/largely crystalline HfO₂ with an oxide layer of In, at 10.9×10¹⁴ cations/cm²", "family": "thinner and thicker dipole layers between amorphous silica and largely crystalline hafnia", "design": {"dopant": "In", "codopant": null, "share": 50, "cations": 12}, "added_cations_1e14_per_cm2": {"In": 10.88}, "method": "Learned potentials made this structure. NEP89 quenched the two films, and PET-MAD relaxed them, and then, with every mass set to 25 u, melted the middle of the stack at 5000 K, held it at 3200 K for 4.5 ps, cooled it to 1400 K in 9 ps and then to 100 K, and relaxed it. r²SCAN at 500 eV (PAW, Γ point, dipole correction) then relaxed it for up to 12 steps, towards 0.12 eV/Å. Atoms tagged 0 stayed where the potentials put them, and those tagged 2 moved as one body. The undoped stacks' and crystalline oxides' values were calculated beforehand in the DFT code, with the same PAW files. A threshold shift is the vacuum step of a blank, which is the same stack with a layer of HfO₂, less this stack's. The blank's layer has as many cations as this one. What HSE06 adds to the blank is taken from a blank with eight. No cell was tested for whether bonds still join the silica to the hafnia.", "check_against_measurements": "At this dose the method failed its check. With La, Al and Y, mean shifts from the blank were 0.37 V off, where predicting no shift gives 0.29, though the three came out in the measured order. From the stack with no layer, which wasn't the check's zero, they were 0.20 V off. The measured values were interpolated or scaled from other doses, and the other elements and quantities are unchecked at this one. No measured shift was compared for In.", "limits": "There is no silicon channel, gate metal or fixed charge, and the layer was put at the interface by hand. The potentials have no explicit long-range electrostatics. PET-MAD's energies favour large dipoles more than r²SCAN's do, so it probably exaggerates differences between layers. The slab's free faces can set its gap. The melt's height is fixed by an assumed volume for each oxide, which the added thickness mostly repeats.", "note": "This is one small glass. Its step scatters from glass to glass by 0.6 to 1.2 V, depending on the layer, so only the mean of many is a prediction. A state's shares are as the DFT code divides it among the atoms, and another division would give other shares.", "zero_of_the_shifts": "The blank only adds HfO₂ to HfO₂, which should shift nothing, yet its vacuum step lies 0.41 ± 0.05 V from that of the stack with no layer, for an unknown cause. So the zero of these shifts is unsure by about that much, and those from the blank were mostly more negative than the measured ones. This layer's mean shift is negative from the blank and positive from the stack with no layer, so the calculation doesn't show which way it moves a threshold.", "threshold_shift_of_all_cells_V": {"mean": -0.212, "standard_error": 0.07, "cells": 126, "mean_from_the_stack_with_no_layer": 0.197}, "r2SCAN": {"vacuum_step_hafnia_less_silica_eV": -0.918, "slab_gap_eV": 1.79, "highest_filled_state_shares": {"O": 0.96, "Si": 0.0, "Hf": 0.04, "In": 0.0}, "lowest_empty_state_shares": {"O": 0.55, "Si": 0.02, "Hf": 0.03, "In": 0.39}, "threshold_shift_V": -0.955, "largest_force_left_eV_per_angstrom": 0.433, "dopants": {"In": {"effective_coordination_number": 4.72, "oxygen_bond_angstrom": 2.145, "share_of_its_oxygens_on_Si": 0.3, "share_of_its_oxygens_on_Hf": 0.65}}, "Si_O_Si_bridges": 42, "oxygens_on_one_Si": 12, "O_O_bonds": 0}, "structure_from_the_learned_potentials": {"cell_angstrom": [10.5, 10.5, 30.0], "elements": "O O O O Si O O Si O Si O Si O O O O O Si Si O O Si Si Si O Si O O O Si O O O Si Si O O O Si O Si O O Si O Si O O Si O O O O O Si O O O O O O Si O Si Si O O O Si O O Si O O Hf O O O O O Hf O Hf Hf O O O Hf Hf O Hf Hf O O Hf Hf O O O O O O O O O Hf O O Hf Hf O O O O O O O Hf O O O Hf Hf Hf O Hf Hf O O O Hf O O O Hf O O O Hf O Hf O Hf O O In In O In In O O O O O O In O O In O In O In O O O O In O In In In O", "tags": "111010101100111010101010011111110101000001110000000000011001110011110001112212122212112122222111111122121221212212112121112111222212211221112122111111111111111111111111111111", "positions_angstrom": [[2.125, 5.843, 11.536], [7.535, 8.0, 9.893], [10.032, 1.846, 12.066], [5.884, 2.443, 5.591], [9.95, 2.574, 10.601], [0.564, 1.267, 5.506], [7.043, 0.87, 12.429], [8.22, 1.629, 8.391], [8.844, 5.92, 9.226], [3.075, 4.721, 10.989], [4.979, 0.571, 7.357], [3.121, 4.092, 7.774], [6.58, 8.213, 12.312], [0.411, 9.146, 9.911], [9.842, 6.463, 11.64], [8.508, 2.124, 5.352], [8.502, 8.025, 14.198], [9.2, 8.319, 5.969], [1.306, 8.054, 9.111], [8.0, 7.351, 5.363], [2.196, 0.672, 12.356], [5.835, 0.018, 8.61], [6.558, 7.282, 10.98], [1.862, 1.843, 8.869], [3.276, 1.653, 5.723], [4.289, 7.856, 9.142], [8.567, 2.092, 9.897], [3.297, 4.708, 9.345], [7.065, 4.951, 16.418], [10.109, 5.78, 10.221], [6.404, 3.172, 11.29], [0.787, 6.527, 9.354], [7.012, 6.582, 7.64], [6.058, 4.553, 12.016], [3.934, 6.487, 6.261], [2.834, 8.236, 9.691], [9.583, 1.3, 7.588], [5.411, 6.386, 5.567], [4.66, 1.943, 6.541], [0.157, 7.94, 5.319], [6.974, 6.236, 6.038], [0.078, 8.499, 15.743], [3.108, 1.507, 9.869], [6.023, 1.579, 11.455], [1.915, 0.639, 7.777], [9.534, 1.0, 5.985], [1.792, 3.168, 7.906], [2.84, 7.321, 5.402], [8.152, 7.243, 8.6], [7.395, 0.229, 8.203], [2.162, 9.77, 5.516], [4.149, 7.168, 7.703], [7.429, 4.682, 5.72], [3.195, 5.057, 6.486], [1.643, 8.293, 5.899], [4.516, 1.603, 12.184], [5.08, 7.087, 10.334], [9.048, 9.944, 5.718], [7.467, 2.858, 7.633], [6.953, 5.764, 11.421], [5.792, 0.902, 10.002], [6.887, 8.229, 13.896], [4.41, 3.12, 7.63], [1.981, 0.748, 6.132], [3.05, 1.747, 11.484], [0.599, 1.697, 9.848], [5.28, 9.086, 8.884], [2.511, 3.276, 11.553], [7.337, 3.072, 6.025], [9.196, 7.953, 7.572], [1.437, 8.235, 7.496], [9.862, 9.001, 14.296], [5.471, 1.67, 15.271], [0.501, 8.192, 21.055], [2.214, 0.502, 24.253], [0.462, 6.901, 24.677], [1.502, 7.217, 18.185], [2.218, 9.749, 22.668], [8.923, 4.173, 18.449], [5.715, 9.756, 22.665], [9.213, 0.503, 24.251], [5.715, 7.229, 22.866], [9.059, 8.784, 17.331], [5.714, 0.506, 24.249], [2.307, 4.26, 18.418], [1.853, 2.542, 14.539], [5.714, 1.979, 22.859], [8.937, 2.114, 17.66], [7.465, 8.343, 23.149], [7.465, 4.46, 24.622], [5.714, 5.755, 24.254], [0.466, 3.088, 23.151], [3.966, 4.46, 24.625], [3.502, 9.65, 15.93], [3.481, 0.161, 17.917], [2.114, 3.476, 16.419], [1.296, 5.536, 16.238], [0.564, 3.163, 21.05], [7.53, 8.502, 21.031], [0.19, 3.221, 17.001], [0.464, 4.458, 24.622], [9.215, 7.224, 22.856], [8.056, 5.704, 20.208], [7.468, 6.903, 24.676], [2.811, 1.644, 16.719], [7.465, 3.093, 23.148], [2.214, 7.221, 22.863], [8.513, 2.573, 15.146], [3.963, 8.341, 23.153], [9.195, 3.882, 20.486], [7.465, 9.71, 24.624], [0.463, 9.708, 24.619], [7.428, 3.079, 21.012], [2.214, 1.971, 22.861], [5.657, 4.353, 18.617], [3.962, 8.555, 20.909], [3.962, 6.901, 24.681], [7.352, 5.922, 18.28], [9.216, 1.974, 22.861], [6.512, 0.457, 20.248], [3.974, 3.252, 20.913], [2.239, 4.249, 20.556], [3.964, 3.092, 23.15], [0.235, 5.258, 18.022], [4.004, 4.217, 15.868], [5.737, 8.962, 20.151], [2.214, 5.752, 24.254], [5.714, 4.507, 22.667], [3.964, 1.651, 24.677], [3.966, 9.71, 24.626], [2.006, 7.399, 16.211], [7.463, 1.653, 24.674], [9.212, 9.752, 22.666], [9.303, 1.753, 19.576], [5.761, 2.439, 19.907], [9.215, 4.501, 22.665], [0.464, 1.65, 24.68], [2.996, 6.131, 20.23], [2.156, 8.05, 20.031], [9.274, 9.11, 19.236], [9.214, 5.754, 24.248], [9.31, 6.675, 17.851], [0.465, 8.338, 23.148], [2.217, 4.5, 22.67], [5.848, 7.06, 19.136], [7.362, 0.929, 14.445], [5.725, 3.238, 16.686], [4.344, 1.608, 18.86], [5.399, 8.52, 16.401], [4.413, 5.708, 14.48], [7.294, 7.919, 17.134], [2.17, 9.734, 18.973], [6.268, 4.545, 13.65], [9.454, 0.057, 14.171], [4.466, 4.897, 11.914], [8.857, 0.223, 16.964], [3.497, 1.053, 14.745], [0.277, 5.416, 20.025], [5.089, 9.479, 18.258], [8.57, 0.078, 20.637], [2.546, 6.731, 14.305], [9.266, 7.295, 20.477], [6.967, 2.228, 18.025], [0.537, 10.178, 11.626], [5.906, 7.153, 14.648], [3.942, 6.933, 16.747], [10.04, 4.669, 13.954], [10.282, 4.135, 10.445], [0.819, 6.276, 13.03], [6.445, 9.561, 14.727], [4.166, 5.803, 18.562], [8.129, 4.687, 14.694], [10.358, 2.5, 14.019], [0.422, 8.637, 13.118]]}, "structure_after_r2SCAN": {"cell_angstrom": [10.5, 10.5, 30.0], "elements": "O O O O Si O O Si O Si O Si O O O O O Si Si O O Si Si Si O Si O O O Si O O O Si Si O O O Si O Si O O Si O Si O O Si O O O O O Si O O O O O O Si O Si Si O O O Si O O Si O O Hf O O O O O Hf O Hf Hf O O O Hf Hf O Hf Hf O O Hf Hf O O O O O O O O O Hf O O Hf Hf O O O O O O O Hf O O O Hf Hf Hf O Hf Hf O O O Hf O O O Hf O O O Hf O Hf O Hf O O In In O In In O O O O O O In O O In O In O In O O O O In O In In In O", "tags": "111010101100111010101010011111110101000001110000000000011001110011110001112212122212112122222111111122121221212212112121112111222212211221112122111111111111111111111111111111", "positions_angstrom": [[2.03, 5.802, 11.438], [7.534, 8.021, 9.855], [10.028, 2.068, 12.018], [5.884, 2.443, 5.591], [9.965, 2.662, 10.527], [0.564, 1.267, 5.506], [7.07, 0.986, 12.442], [8.22, 1.629, 8.391], [8.83, 5.911, 9.192], [3.032, 4.73, 10.908], [4.979, 0.571, 7.357], [3.121, 4.092, 7.774], [6.639, 8.299, 12.182], [0.444, 9.264, 9.96], [9.769, 6.426, 11.606], [8.508, 2.124, 5.352], [8.528, 8.191, 14.148], [9.2, 8.319, 5.969], [1.296, 8.156, 9.126], [8.0, 7.351, 5.363], [2.229, 0.682, 12.364], [5.835, 0.018, 8.61], [6.544, 7.297, 10.918], [1.862, 1.843, 8.869], [3.276, 1.653, 5.723], [4.273, 7.886, 9.12], [8.572, 2.13, 9.876], [3.299, 4.757, 9.288], [6.823, 4.966, 16.188], [10.106, 5.822, 10.177], [6.315, 3.184, 11.103], [0.746, 6.643, 9.346], [7.012, 6.582, 7.64], [5.992, 4.547, 11.869], [3.934, 6.487, 6.261], [2.838, 8.307, 9.679], [9.583, 1.3, 7.588], [5.411, 6.386, 5.567], [4.66, 1.943, 6.541], [0.157, 7.94, 5.319], [6.974, 6.236, 6.038], [0.112, 8.64, 15.588], [3.119, 1.448, 9.834], [6.027, 1.602, 11.428], [1.915, 0.639, 7.777], [9.534, 1.0, 5.985], [1.792, 3.168, 7.906], [2.84, 7.321, 5.402], [8.152, 7.243, 8.6], [7.395, 0.229, 8.203], [2.162, 9.77, 5.516], [4.149, 7.168, 7.703], [7.429, 4.682, 5.72], [3.195, 5.057, 6.486], [1.643, 8.293, 5.899], [4.511, 1.624, 12.16], [5.058, 7.108, 10.308], [9.048, 9.944, 5.718], [7.467, 2.858, 7.633], [6.915, 5.78, 11.379], [5.784, 0.846, 10.026], [6.912, 8.251, 13.757], [4.41, 3.12, 7.63], [1.981, 0.748, 6.132], [3.059, 1.75, 11.423], [0.604, 1.714, 9.845], [5.3, 9.075, 8.839], [2.517, 3.264, 11.428], [7.337, 3.072, 6.025], [9.196, 7.953, 7.572], [1.437, 8.235, 7.496], [10.004, 8.972, 14.079], [5.218, 1.543, 15.153], [0.378, 8.284, 20.604], [2.097, 0.541, 23.814], [0.345, 6.94, 24.238], [1.514, 7.306, 17.831], [2.101, 9.788, 22.229], [8.867, 4.227, 18.007], [5.598, 9.795, 22.226], [9.096, 0.542, 23.812], [5.598, 7.268, 22.427], [8.913, 8.851, 16.907], [5.597, 0.545, 23.81], [2.147, 4.273, 18.056], [1.813, 2.845, 14.147], [5.597, 2.018, 22.42], [8.846, 2.184, 17.228], [7.348, 8.382, 22.71], [7.348, 4.5, 24.183], [5.597, 5.794, 23.815], [0.349, 3.127, 22.712], [3.849, 4.499, 24.186], [3.318, 9.504, 15.69], [3.398, 0.284, 17.487], [2.044, 3.535, 16.058], [1.272, 5.626, 15.88], [0.439, 3.201, 20.619], [7.455, 8.583, 20.588], [0.07, 3.269, 16.507], [0.348, 4.497, 24.183], [9.098, 7.263, 22.417], [7.991, 5.758, 19.823], [7.351, 6.942, 24.237], [2.425, 1.532, 16.235], [7.348, 3.132, 22.709], [2.098, 7.26, 22.424], [8.375, 2.633, 14.95], [3.846, 8.38, 22.714], [9.102, 3.946, 20.054], [7.348, 9.75, 24.185], [0.346, 9.747, 24.18], [7.342, 3.116, 20.567], [2.098, 2.01, 22.422], [5.613, 4.421, 18.432], [3.867, 8.586, 20.526], [3.845, 6.94, 24.242], [7.228, 5.976, 17.936], [9.099, 2.014, 22.422], [6.358, 0.548, 19.868], [3.817, 3.216, 20.485], [2.088, 4.295, 20.145], [3.847, 3.131, 22.711], [0.166, 5.35, 17.598], [3.935, 4.188, 15.625], [5.633, 9.034, 19.803], [2.097, 5.791, 23.815], [5.597, 4.546, 22.228], [3.847, 1.69, 24.238], [3.849, 9.749, 24.187], [2.084, 7.55, 15.876], [7.346, 1.692, 24.235], [9.095, 9.791, 22.227], [9.264, 1.77, 19.118], [5.62, 2.51, 19.616], [9.098, 4.54, 22.226], [0.347, 1.689, 24.241], [2.857, 6.179, 19.894], [2.071, 8.15, 19.652], [9.162, 9.286, 18.757], [9.097, 5.793, 23.809], [9.24, 6.774, 17.489], [0.348, 8.377, 22.709], [2.1, 4.539, 22.23], [5.74, 7.139, 18.825], [7.173, 0.95, 14.493], [5.487, 3.145, 16.556], [4.362, 1.918, 18.107], [5.303, 8.513, 16.172], [4.454, 5.691, 14.298], [7.179, 7.912, 16.856], [2.193, 9.89, 18.67], [6.163, 4.426, 13.491], [9.831, 0.013, 13.613], [4.415, 4.935, 11.808], [8.532, 0.259, 16.292], [3.312, 1.082, 14.34], [0.177, 5.468, 19.615], [5.018, 9.621, 17.929], [8.459, 0.18, 20.23], [2.675, 6.766, 14.071], [9.171, 7.394, 19.999], [6.957, 2.283, 17.707], [0.372, 10.292, 11.721], [6.049, 7.048, 14.413], [3.962, 6.891, 16.469], [9.872, 4.808, 13.882], [10.355, 4.189, 10.278], [0.798, 6.244, 12.974], [6.319, 9.538, 14.547], [4.109, 5.846, 18.316], [7.957, 4.76, 14.529], [10.273, 2.716, 13.944], [0.578, 8.4, 13.028]]}, "run_times": ["melt and quench of 2 cells with the learned potential PET-MAD, 64 runs (174 atoms): 3,226 to 5,689 s each on 4 vCPUs (AMD EPYC, Intel Xeon).", "r²SCAN relaxation, 127 runs (174 atoms): 132 to 1,174 s each on 16 vCPUs (AMD EPYC, Intel Xeon).", "HSE06 single point, 4 runs (174 atoms): 539 to 1,012 s each on 16 vCPUs (AMD EPYC, Intel Xeon)."]}